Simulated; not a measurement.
{"formula": "Cs2GeSe3", "space_group": "C2/m", "property": "spin–orbit splittings at the band edges", "method": {"name": "r²SCAN with spin–orbit coupling", "program": "dft", "known_error": "In our tests on 11 semiconductors with no atom heavier than tellurium, r²SCAN's split-off energies were typically 5% under the measured ones (in Carrier and Wei, arXiv:cond-mat/0403409), while its gaps are usually too narrow, and its spin splittings have had only one test against measurement (Sakano et al., arXiv:1205.3005)."}, "notes": ["The bands, and so the gap, were made self-consistent with spin–orbit coupling, with no atom moved.", "The crystal has an inversion, which with time reversal keeps every level twofold, so no band's spins are split.", "Coordinates of k are in the reciprocal axes of the conventional cell.", "The remaining notes are on the crystal's structure and ground state.", "The gap in r²SCAN+rVV10 is typically 20 to 30% too narrow, by our tests."], "caution": "The crystal's structure or ground state is in some doubt; see the notes after the results.", "structure": {"cell": {"a": 14.068, "b": 7.383, "c": 10.244, "beta": 123.53}, "sites": [["Cs", "4i", 0.0847, 0, 0.3615], ["Cs", "4i", 0.2991, 0, 0.1782], ["Ge", "4i", 0.3844, 0, 0.8168], ["Se", "4g", 0, 0.2582, 0], ["Se", "4i", 0.2053, 0, 0.7722], ["Se", "4i", 0.3941, 0, 0.6001]], "relaxed_in": "r²SCAN+rVV10", "starting_structure": "a calculated one from the Materials Project"}, "values": {"r²SCAN_gap_without_the_coupling_eV": 2.06, "r²SCAN_gap_with_the_coupling_eV": 2.05, "valence_top_at": "Γ", "conduction_bottom_at": "zone-boundary point k = (1, 0, −0.5)", "valence_spin_splitting_meV": 0, "valence_spin_splitting_coefficient_α_eV_Å": 0, "conduction_spin_splitting_meV": 0, "conduction_spin_splitting_coefficient_α_eV_Å": 0}, "ground_state": {"method": "r²SCAN+rVV10", "program": "dft", "energy_above_hull_meV_per_atom": 0, "magnetic_order": "none"}, "notes_on_the_results": {"notes": ["Without the coupling, neither edge is a threefold level that lies clear of the other bands, so no split-off energy is given.", "The remaining notes are on the crystal's structure and ground state.", "Learned potentials relaxed some other structures of this formula and put them higher, and DFT didn't calculate them, so one may still be lower."]}, "run_times": {"this_property": ["r²SCAN single point, 2 runs (12 atoms): 6 s (3×3×3 k-mesh) and 17 s (100 k-points) on 4 vCPUs (AMD EPYC).", "r²SCAN single point with band energies (12 atoms, 3×3×3 k-mesh, bands at 66 k-points): 17 s on 16 vCPUs (AMD EPYC).", "r²SCAN single point with band energies, 3 runs (12 atoms, 3×3×3 k-mesh): from 10 s (bands at 11 k-points) to 28 s (bands at 6 k-points) on 4 vCPUs, summing to 52 s.", "r²SCAN+SOC single point with band energies (12 atoms, 3×3×3 k-mesh, with a search for the band edges over many further k-points): 20 s on 16 vCPUs (AMD EPYC).", "Together these used 15 vCPU-minutes."]}}